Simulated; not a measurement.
{"series": "On MgF₂(110), a reagent hands one acac to one Mg atom, and leaves with one of the surface's halogen atoms", "what_changes": "the reagent", "about": "These values are gathered from the members' own records, and the series may have further members that aren't given here. A pair of members is compared in the methods that have both. The methods disagree on it if two put it in opposite orders, each by more than any stated margin, and it's otherwise too close to tell if one is within that margin. Signs are counted likewise. A percentage is null where the mean size is within the margin. Agreement between methods doesn't show that they're right.", "quantities": [{"quantity": "the reaction energy, in eV", "methods_and_checks": ["A model of a step in thermal atomic layer etching. Materials and reagents are varied systematically, so this pair needn't be a known or workable etch. A star marks what is bound to the surface. Each gas is the one written molecule, though some would condense or form dimers, as those of Al and Ga do strongly. Plane-wave PAW DFT on slabs in the DFT code, with no zero-point terms. A learned potential proposed the structures, r²SCAN+rVV10 converged them, and any other method is a single point on those. This sort missed our check against the temperatures at which chlorosilanes begin to exchange Cl for F on fluoride powders, which tests only an order. Over 14 cases, the path's highest point over the free reagent in r²SCAN+rVV10 put 16 of 22 like pairs (73%) in the measured order, where the mark was 75% and chance gives 50%. No other reagent or sort of surface was tested. Si(CH₃)₄, which doesn't react, lay above SiCl₄ on 5 of the 5 fluorides that have both values, where the mark was 5 of 6. No single step's measured barrier was found. RPBE has no dispersion term, so can put a state that dispersion binds, as it does a large adsorbed molecule, far too high. The methods' agreement is therefore also counted without it. A search with twice the effort and another seed led DFT to a highest saddle or a product over 0.1 eV lower in 8 of 28 repeated cases (by up to 1.19 eV), and to another sort of outcome in 3. On bare oxides alone, it found a lower one in 4 of 7. "], "members": [{"member": "Hacac", "note": "F* + Hacac → acac* + HF. acac is acetylacetonate. The surface after is in the lowest form that was found with the ligand on that atom, and not the path's own. Its own record lists a doubt.", "r²SCAN+rVV10": -0.35, "rev-vdW-DF2": -0.22, "RPBE": 0.4, "HSE06-D3(BJ)": -0.45, "ωB97M-V": -0.45}, {"member": "Sn(acac)₂", "note": "F* + Sn(acac)₂ → acac* + SnF(acac). acac is acetylacetonate. Its own record lists a doubt.", "r²SCAN+rVV10": -0.58, "HSE06-D3(BJ)": -0.68, "rev-vdW-DF2": -0.48, "RPBE": -0.18, "ωB97M-V": -0.59}], "agreement": {"margin": 0.03, "all methods but RPBE": {"on_each_member's_sign": {"agree": 2, "disagree": 0}, "on_each_pair's_order": {"agree": 1, "disagree": 0}}, "all methods": {"on_each_member's_sign": {"agree": 1, "disagree": 1}, "on_each_pair's_order": {"agree": 1, "disagree": 0}}, "rev-vdW-DF2 against r²SCAN+rVV10": {"on_each_member's_sign": {"agree": 2, "disagree": 0}, "on_each_pair's_order": {"agree": 1, "disagree": 0}, "mean_difference": 0.115, "mean_absolute_difference_as_percent_of_the_mean_size": 24.7, "mean_absolute_difference_in_changes_between_members_as_percent_of_their_mean_size": 13.0}, "HSE06-D3(BJ) against r²SCAN+rVV10": {"on_each_member's_sign": {"agree": 2, "disagree": 0}, "on_each_pair's_order": {"agree": 1, "disagree": 0}, "mean_difference": -0.1, "mean_absolute_difference_as_percent_of_the_mean_size": 21.5, "mean_absolute_difference_in_changes_between_members_as_percent_of_their_mean_size": 0.0}, "ωB97M-V against r²SCAN+rVV10": {"on_each_member's_sign": {"agree": 2, "disagree": 0}, "on_each_pair's_order": {"agree": 1, "disagree": 0}, "mean_difference": -0.055, "mean_absolute_difference_as_percent_of_the_mean_size": 11.8, "mean_absolute_difference_in_changes_between_members_as_percent_of_their_mean_size": 39.1}, "RPBE against r²SCAN+rVV10": {"on_each_member's_sign": {"agree": 1, "disagree": 1}, "on_each_pair's_order": {"agree": 1, "disagree": 0}, "mean_difference": 0.575, "mean_absolute_difference_as_percent_of_the_mean_size": 123.7, "mean_absolute_difference_in_changes_between_members_as_percent_of_their_mean_size": 152.2}}}]}